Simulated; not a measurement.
{"series": "Selective deposition: a molecule's loss from a layer of each inhibitor on a disordered RuO₂ layer on Ru(0001), with 3.8 OH per nm² (a model of ruthenium's native oxide), by H₂ [hydrogen]", "what_changes": "the inhibitor", "about": "These values are gathered from the members' own records, and the series may have further members that aren't given here. A pair of members is compared in the methods that have both. The methods disagree on it if two put it in opposite orders, each by more than any stated margin, and it's otherwise too close to tell if one is within that margin. Signs are counted likewise. A percentage is null where the mean size is within the margin. Agreement between methods doesn't show that they're right.", "quantities": [{"quantity": "the energy of the fastest reaction's top, from the reactants, in eV", "methods_and_checks": ["Each member is the first loss from one small, full layer, of a molecule from its better-held half (or of the nearest pairs, for a disulfide). A molecule's going back as it came is left out of the losses by heat. Which sorts were searched depends on what lies near those molecules, such as a proton of the face's, so a difference between members may be their packings' doing. A lower path, or another reaction altogether, may exist. Plane-wave PAW DFT on slabs in the DFT code. Learned potentials proposed the structures, r²SCAN+rVV10 converged them, and any other method is a single point on those. Energies have no zero-point terms. The fastest of the searched reactions is taken for each member, by transition-state theory at 250 °C and 10 Pa, so its sort can change along the series. No rate can exceed the gas's collisions with a site. A star marks what is bound to the surface, and an amorphous face is one small patch, whose sites may not be typical. A product can fall back until its by-product leaves, or until a further step uses it up, which is assumed to take a second. An H atom that splits off an arriving molecule on a metal is assumed not to return. This method's transition states missed our check against measurements: r²SCAN+rVV10 put 18 of 19, mostly of small molecules on silicon and metals, lower against the gas than experiments do, and was off by 0.38 eV on average (76% of their mean size, or 3.7 decades in a rate at 250 °C), and rev-vdW-DF2 by 0.30 eV (59%). A second check judged r²SCAN+rVV10's mean errors by pass marks that we fixed beforehand. Its measurements are mostly of small molecules, and its desorptions mostly of weakly bound ones, near 200 K. The 55 free-energy barriers to desorption from metals were 22% off, mostly too high, which passes, but is no better than guessing one value for all (rev-vdW-DF2 was 30% off, mostly too low, and misses). Without Au and Ag r²SCAN+rVV10's error is 32%, which would miss. The 31 on bare oxides and graphite were 18% off, which passes (rev-vdW-DF2 was 29% off, and misses). The 20 prefactors of desorption were 1.5 decades off, mostly too high, which only just passes, but is no better than guessing one value for all. The 16 free-energy barriers to a first reaction on metals were 26% off, mostly too low, which misses (rev-vdW-DF2 was 26% off, mostly too low, and misses). The 14 free-energy barriers to a layer's decomposition on metals were 51% off, mostly too high, which misses, and is no better than guessing one value for all (rev-vdW-DF2 was 50% off, and misses). The worst was four times too high, in a perfect layer that left its fragments no free site, and 3 more layers gave no value. The 10 chances that a precursor reacts at a collision were 4.2 decades off, too high in 8, which misses, and is no better than guessing one value for all (rev-vdW-DF2 was 4.0 decades off, too high in 8, and misses). About half of those references are our estimates from the dose that saturates a face, whereas the calculation is for its best site. The 12 chances that H₂ or CH₄ reacts at a collision with a metal were 1.6 decades off, too high in 12, which passes (rev-vdW-DF2 was 1.0 decades off, too high in 10, and passes). The 43 full layers' densities were 27% off, which misses. On metals the outcome was right for 42 of 43 molecules that react on heating, and 18 of 27 that leave whole, which misses. Another 5 of its slowest cases hadn't ended. No rate was checked for a precursor of Mo, Ru or Hf, on a native oxide, or for any precursor on a layer. These are calculated steps on ideal slabs, and no forecast of whether or where a film grows, even where the methods agree. A rule that we built on such steps called 22 of 50 published cases of selective deposition rightly (44%), where always saying “no selectivity” gets 25."], "members": [{"member": "AcOH [acetic acid]", "note": "C₂H₃O₂* + H₂ → AcOH + H*. In r²SCAN+rVV10 its products lie 0.67 eV above that top, which can matter more to its rate. The layer is crowded, in that its weakest molecule gains 0.8 eV less than a lone one in r²SCAN+rVV10. Any one molecule's loss can relieve that, so a fast loss may only thin the layer.", "r²SCAN+rVV10": 0.56, "rev-vdW-DF2": 0.67, "optB88-vdW": 0.71}, {"member": "EtOH [ethanol]", "note": "C₂H₅O* + H₂ → EtOH + H*. Its top has no imaginary vibration among the atoms that were moved, so it's very flat, or needs more of the face to move. Its saddle is very loose, or another motion's. An estimate of a top's vibrations is raised by 0.07 eV at 500 K, which is the median excess of the calculated ones in like losses.", "r²SCAN+rVV10": 0.54, "rev-vdW-DF2": 0.56, "optB88-vdW": 0.48}, {"member": "SiMe₂(NMe₂)₂ [bis(dimethylamino)dimethylsilane]", "note": "C₄H₁₂NOSi* + H₂ → C₄H₁₃NOSi + H*. Bonds changed as its surface was relaxed, so that may differ from its description. In r²SCAN+rVV10 its products lie 0.74 eV above that top, which can matter more to its rate. The layer is crowded, in that its weakest molecule gains 0.4 eV less than a lone one in r²SCAN+rVV10. Any one molecule's loss can relieve that, so a fast loss may only thin the layer. ", "r²SCAN+rVV10": 0.21, "rev-vdW-DF2": 0.22, "optB88-vdW": 0.21}, {"member": "SiMe₃(NMe₂) [(dimethylamino)trimethylsilane]", "note": "C₃H₉OSi* + H₂ → C₃H₁₀OSi + H*. Its top has no imaginary vibration among the atoms that were moved, so it's very flat, or needs more of the face to move. One of its bonds parts where no saddle was located, so its saddle is that of another stage. An estimate of a top's vibrations is raised by 0.07 eV at 500 K, which is the median excess of the calculated ones in like losses. In r²SCAN+rVV10 its products lie 0.63 eV above that top, which can matter more to its rate. The layer is crowded, in that its weakest molecule gains 0.6 eV less than a lone one in r²SCAN+rVV10. Any one molecule's loss can relieve that, so a fast loss may only thin the layer. ", "r²SCAN+rVV10": 0.23, "rev-vdW-DF2": 0.27, "optB88-vdW": 0.24}, {"member": "aniline", "note": "C₆H₆N* + H₂ → aniline + H*. In r²SCAN+rVV10 its products lie 0.37 eV above that top, which can matter more to its rate. ", "r²SCAN+rVV10": 0.38, "rev-vdW-DF2": 0.48, "optB88-vdW": 0.51}]}, {"quantity": "the fastest reaction's barrier from the bound molecule, in eV", "methods_and_checks": ["Each member is the first loss from one small, full layer, of a molecule from its better-held half (or of the nearest pairs, for a disulfide). A molecule's going back as it came is left out of the losses by heat. Which sorts were searched depends on what lies near those molecules, such as a proton of the face's, so a difference between members may be their packings' doing. A lower path, or another reaction altogether, may exist. Plane-wave PAW DFT on slabs in the DFT code. Learned potentials proposed the structures, r²SCAN+rVV10 converged them, and any other method is a single point on those. Energies have no zero-point terms. The fastest of the searched reactions is taken for each member, by transition-state theory at 250 °C and 10 Pa, so its sort can change along the series. No rate can exceed the gas's collisions with a site. A star marks what is bound to the surface, and an amorphous face is one small patch, whose sites may not be typical. A product can fall back until its by-product leaves, or until a further step uses it up, which is assumed to take a second. An H atom that splits off an arriving molecule on a metal is assumed not to return. This method's transition states missed our check against measurements: r²SCAN+rVV10 put 18 of 19, mostly of small molecules on silicon and metals, lower against the gas than experiments do, and was off by 0.38 eV on average (76% of their mean size, or 3.7 decades in a rate at 250 °C), and rev-vdW-DF2 by 0.30 eV (59%). A second check judged r²SCAN+rVV10's mean errors by pass marks that we fixed beforehand. Its measurements are mostly of small molecules, and its desorptions mostly of weakly bound ones, near 200 K. The 55 free-energy barriers to desorption from metals were 22% off, mostly too high, which passes, but is no better than guessing one value for all (rev-vdW-DF2 was 30% off, mostly too low, and misses). Without Au and Ag r²SCAN+rVV10's error is 32%, which would miss. The 31 on bare oxides and graphite were 18% off, which passes (rev-vdW-DF2 was 29% off, and misses). The 20 prefactors of desorption were 1.5 decades off, mostly too high, which only just passes, but is no better than guessing one value for all. The 16 free-energy barriers to a first reaction on metals were 26% off, mostly too low, which misses (rev-vdW-DF2 was 26% off, mostly too low, and misses). The 14 free-energy barriers to a layer's decomposition on metals were 51% off, mostly too high, which misses, and is no better than guessing one value for all (rev-vdW-DF2 was 50% off, and misses). The worst was four times too high, in a perfect layer that left its fragments no free site, and 3 more layers gave no value. The 10 chances that a precursor reacts at a collision were 4.2 decades off, too high in 8, which misses, and is no better than guessing one value for all (rev-vdW-DF2 was 4.0 decades off, too high in 8, and misses). About half of those references are our estimates from the dose that saturates a face, whereas the calculation is for its best site. The 12 chances that H₂ or CH₄ reacts at a collision with a metal were 1.6 decades off, too high in 12, which passes (rev-vdW-DF2 was 1.0 decades off, too high in 10, and passes). The 43 full layers' densities were 27% off, which misses. On metals the outcome was right for 42 of 43 molecules that react on heating, and 18 of 27 that leave whole, which misses. Another 5 of its slowest cases hadn't ended. No rate was checked for a precursor of Mo, Ru or Hf, on a native oxide, or for any precursor on a layer. These are calculated steps on ideal slabs, and no forecast of whether or where a film grows, even where the methods agree. A rule that we built on such steps called 22 of 50 published cases of selective deposition rightly (44%), where always saying “no selectivity” gets 25."], "members": [{"member": "AcOH [acetic acid]", "note": "C₂H₃O₂* + H₂ → AcOH + H*. In r²SCAN+rVV10 its products lie 0.67 eV above that top, which can matter more to its rate. The layer is crowded, in that its weakest molecule gains 0.8 eV less than a lone one in r²SCAN+rVV10. Any one molecule's loss can relieve that, so a fast loss may only thin the layer.", "r²SCAN+rVV10": 0.76, "rev-vdW-DF2": 0.79, "optB88-vdW": 0.83}, {"member": "EtOH [ethanol]", "note": "C₂H₅O* + H₂ → EtOH + H*. Its top has no imaginary vibration among the atoms that were moved, so it's very flat, or needs more of the face to move. Its saddle is very loose, or another motion's. An estimate of a top's vibrations is raised by 0.07 eV at 500 K, which is the median excess of the calculated ones in like losses.", "r²SCAN+rVV10": 0.63, "rev-vdW-DF2": 0.66, "optB88-vdW": 0.62}, {"member": "SiMe₂(NMe₂)₂ [bis(dimethylamino)dimethylsilane]", "note": "C₄H₁₂NOSi* + H₂ → C₄H₁₃NOSi + H*. Bonds changed as its surface was relaxed, so that may differ from its description. In r²SCAN+rVV10 its products lie 0.74 eV above that top, which can matter more to its rate. The layer is crowded, in that its weakest molecule gains 0.4 eV less than a lone one in r²SCAN+rVV10. Any one molecule's loss can relieve that, so a fast loss may only thin the layer. ", "r²SCAN+rVV10": 0.27, "rev-vdW-DF2": 0.27, "optB88-vdW": 0.29}, {"member": "aniline", "note": "C₆H₆N* + H₂ → aniline + H*. In r²SCAN+rVV10 its products lie 0.37 eV above that top, which can matter more to its rate. ", "r²SCAN+rVV10": 0.43, "rev-vdW-DF2": 0.53, "optB88-vdW": 0.59}]}, {"quantity": "the fastest reaction's effective free-energy barrier G at 250 °C and 10 Pa, in eV, such that its rate for a site is (kT/h) exp(−G/kT)", "methods_and_checks": ["Each member is the first loss from one small, full layer, of a molecule from its better-held half (or of the nearest pairs, for a disulfide). A molecule's going back as it came is left out of the losses by heat. Which sorts were searched depends on what lies near those molecules, such as a proton of the face's, so a difference between members may be their packings' doing. A lower path, or another reaction altogether, may exist. Plane-wave PAW DFT on slabs in the DFT code. Learned potentials proposed the structures, r²SCAN+rVV10 converged them, and any other method is a single point on those. Energies have no zero-point terms. The fastest of the searched reactions is taken for each member, by transition-state theory at 250 °C and 10 Pa, so its sort can change along the series. No rate can exceed the gas's collisions with a site. A star marks what is bound to the surface, and an amorphous face is one small patch, whose sites may not be typical. A product can fall back until its by-product leaves, or until a further step uses it up, which is assumed to take a second. An H atom that splits off an arriving molecule on a metal is assumed not to return. This method's transition states missed our check against measurements: r²SCAN+rVV10 put 18 of 19, mostly of small molecules on silicon and metals, lower against the gas than experiments do, and was off by 0.38 eV on average (76% of their mean size, or 3.7 decades in a rate at 250 °C), and rev-vdW-DF2 by 0.30 eV (59%). A second check judged r²SCAN+rVV10's mean errors by pass marks that we fixed beforehand. Its measurements are mostly of small molecules, and its desorptions mostly of weakly bound ones, near 200 K. The 55 free-energy barriers to desorption from metals were 22% off, mostly too high, which passes, but is no better than guessing one value for all (rev-vdW-DF2 was 30% off, mostly too low, and misses). Without Au and Ag r²SCAN+rVV10's error is 32%, which would miss. The 31 on bare oxides and graphite were 18% off, which passes (rev-vdW-DF2 was 29% off, and misses). The 20 prefactors of desorption were 1.5 decades off, mostly too high, which only just passes, but is no better than guessing one value for all. The 16 free-energy barriers to a first reaction on metals were 26% off, mostly too low, which misses (rev-vdW-DF2 was 26% off, mostly too low, and misses). The 14 free-energy barriers to a layer's decomposition on metals were 51% off, mostly too high, which misses, and is no better than guessing one value for all (rev-vdW-DF2 was 50% off, and misses). The worst was four times too high, in a perfect layer that left its fragments no free site, and 3 more layers gave no value. The 10 chances that a precursor reacts at a collision were 4.2 decades off, too high in 8, which misses, and is no better than guessing one value for all (rev-vdW-DF2 was 4.0 decades off, too high in 8, and misses). About half of those references are our estimates from the dose that saturates a face, whereas the calculation is for its best site. The 12 chances that H₂ or CH₄ reacts at a collision with a metal were 1.6 decades off, too high in 12, which passes (rev-vdW-DF2 was 1.0 decades off, too high in 10, and passes). The 43 full layers' densities were 27% off, which misses. On metals the outcome was right for 42 of 43 molecules that react on heating, and 18 of 27 that leave whole, which misses. Another 5 of its slowest cases hadn't ended. No rate was checked for a precursor of Mo, Ru or Hf, on a native oxide, or for any precursor on a layer. These are calculated steps on ideal slabs, and no forecast of whether or where a film grows, even where the methods agree. A rule that we built on such steps called 22 of 50 published cases of selective deposition rightly (44%), where always saying “no selectivity” gets 25."], "members": [{"member": "AcOH [acetic acid]", "note": "C₂H₃O₂* + H₂ → AcOH + H*. In r²SCAN+rVV10 its products lie 0.67 eV above that top, which can matter more to its rate. In r²SCAN+rVV10 that rate is 10^-4.6 s⁻¹. The layer is crowded, in that its weakest molecule gains 0.8 eV less than a lone one in r²SCAN+rVV10. Any one molecule's loss can relieve that, so a fast loss may only thin the layer.", "r²SCAN+rVV10": 1.83, "rev-vdW-DF2": 1.85, "optB88-vdW": 1.95}, {"member": "EtOH [ethanol]", "note": "C₂H₅O* + H₂ → EtOH + H*. Its top has no imaginary vibration among the atoms that were moved, so it's very flat, or needs more of the face to move. Its saddle is very loose, or another motion's. An estimate of a top's vibrations is raised by 0.07 eV at 500 K, which is the median excess of the calculated ones in like losses. In r²SCAN+rVV10 that rate is 10^-3.3 s⁻¹.", "r²SCAN+rVV10": 1.7, "rev-vdW-DF2": 1.72, "optB88-vdW": 1.65}, {"member": "SiMe₂(NMe₂)₂ [bis(dimethylamino)dimethylsilane]", "note": "C₄H₁₂NOSi* + H₂ → C₄H₁₃NOSi + H*. Bonds changed as its surface was relaxed, so that may differ from its description. In r²SCAN+rVV10 its products lie 0.74 eV above that top, which can matter more to its rate. In r²SCAN+rVV10 that rate is 10^-0.4 s⁻¹. The layer is crowded, in that its weakest molecule gains 0.4 eV less than a lone one in r²SCAN+rVV10. Any one molecule's loss can relieve that, so a fast loss may only thin the layer. ", "r²SCAN+rVV10": 1.4, "rev-vdW-DF2": 1.28, "optB88-vdW": 1.56}, {"member": "SiMe₃(NMe₂) [(dimethylamino)trimethylsilane]", "note": "C₃H₉OSi* + H₂ → C₃H₁₀OSi + H*. Its top has no imaginary vibration among the atoms that were moved, so it's very flat, or needs more of the face to move. One of its bonds parts where no saddle was located, so its saddle is that of another stage. An estimate of a top's vibrations is raised by 0.07 eV at 500 K, which is the median excess of the calculated ones in like losses. In r²SCAN+rVV10 its products lie 0.63 eV above that top, which can matter more to its rate. In r²SCAN+rVV10 that rate is 10^-0.6 s⁻¹. The layer is crowded, in that its weakest molecule gains 0.6 eV less than a lone one in r²SCAN+rVV10. Any one molecule's loss can relieve that, so a fast loss may only thin the layer. ", "r²SCAN+rVV10": 1.41, "rev-vdW-DF2": 1.43, "optB88-vdW": 1.47}, {"member": "aniline", "note": "C₆H₆N* + H₂ → aniline + H*. In r²SCAN+rVV10 its products lie 0.37 eV above that top, which can matter more to its rate. In r²SCAN+rVV10 that rate is 10^-2.3 s⁻¹. ", "r²SCAN+rVV10": 1.59, "rev-vdW-DF2": 1.68, "optB88-vdW": 1.72}]}]}